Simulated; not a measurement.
{"property": "formation energy and charge levels of a defect in a 2D semiconductor or insulator", "host": "monolayer ZrS₂ (1T)", "formula": "ZrS2", "defect": "an interstitial of Li inside the layer", "symbol": "Li_i", "series": ["Interstitials in monolayer ZrS₂, with what is put in changing", "Monolayers with Li as an interstitial, with the host changing"], "method": "Plane-wave PAW DFT, on a free-standing monolayer that repeats only in its plane, with no symmetry and no vibrations. r²SCAN+rVV10 made 8 rough relaxations in a cell of 36 sites at one k-point, from different sites, and from the lowest neutral shapes among 120 relaxations in a learned potential. The search had no starts from the learned potential PET-MAD. In 3,051 other cases its starts gave a neutral form over 0.1 eV (4% of a typical gap) below the other first starts' in 1.0%, and such a form of another defect in 2.4%. That test covered only neutral states.", "no_result": "No interstitial was found, since from every start the neutral atom came out of the layer or displaced another. In the lowest of their ends: One Li lies 1.21 Å beyond the sheet's outer plane of atoms, in line with a site of S on the sheet's far side along the normal, with 3 S at 2.40 Å and 3 Zr at 3.46 and 3.49 (×2) Å.", "run_times": ["r²SCAN+rVV10 single point (36 atoms): 11 s on 4 vCPUs (AMD EPYC).", "r²SCAN+rVV10 rough relaxations of the search, up to eight in turn, in the DFT code, 2 runs (37 atoms): 116 to 971 s each on 4 vCPUs (AMD EPYC 9755).", "relaxations with a learned potential, and not DFT (37 atoms): 8 s on one shared H100."]}